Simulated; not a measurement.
{"formula": "MgPt4CuGa2", "space_group": "R-3m", "property": "relaxed structure and formation energy", "method": {"name": "r²SCAN", "program": "our DFT code", "known_error": "On alloys and other crystals with few anions or none in our tests, it missed measured formation enthalpies by 0.05 eV per atom and volumes by 1.5% on average. Its competing phases and elements may have used any of our builds. Put on one zero, their energies agreed within 0.13 meV per atom in nine of ten, but about one magnetic run in fifty ended in another state."}, "notes": ["A learned potential took the relaxation's first steps, and DFT finished it. No distortion of lower symmetry was looked for, except any that an order of spins or orbitals brings, so the crystal may be unstable against one.", "The values with spin–orbit coupling rest on a further run, with no atom moved. All the others leave it out. In our tests on six compounds, our DFT code and VASP differed by 0.01 eV per atom on average in the coupling's effect on the formation energy.", "The hull is built from a list of measured and predicted phases of these elements, in the same method. Most of those were relaxed by a learned potential and then loosely by DFT, which in a few left the potential's cell as it was.", "In our tests the cohesive energies of 22 transition metals missed by 0.4 eV per atom on average, and a compound carries its elements' errors in proportion.", "The states at the Fermi level are averaged over about 0.1 eV.", "A label such as Pt1 counts that element's sites, in the structure's order.", "The formation energy is relative to hcp Mg, fcc Pt, fcc Cu and α-Ga.", "Our list of phases has no other structure of this formula, so none was compared."], "structure": {"cell": {"a": 4.338, "c": 21.263}, "sites": [["Mg", "3a", 0, 0, 0], ["Pt", "6c", 0, 0, 0.1263], ["Pt", "6c", 0, 0, 0.377], ["Cu", "3b", 0, 0, 0.5], ["Ga", "6c", 0, 0, 0.2496]], "relaxed_in": "r²SCAN", "before_relaxation": {"source": "a calculated one from the Alexandria database", "space_group": "R-3m", "cell": {"a": 4.385, "c": 21.525}, "sites": [["Mg", "3a", 0, 0, 0], ["Pt", "6c", 0, 0, 0.1259], ["Pt", "6c", 0, 0, 0.3775], ["Cu", "3b", 0, 0, 0.5], ["Ga", "6c", 0, 0, 0.2494]]}}, "values": {"formation_energy_eV_per_atom": -0.6, "energy_above_hull_meV_per_atom": 70, "cohesive_energy_eV_per_atom": 4.85, "band_gap_eV": 0.0, "states_at_fermi_level_per_eV_per_atom": 0.42, "unenhanced_sommerfeld_coefficient_mJ_per_K2_per_mol_of_atoms": 1.0, "density_g_per_cm3": 14.49, "volume_Å3_per_atom": 14.44, "magnetic_order": "none", "formation_energy_with_spin_orbit_eV_per_atom": -0.563, "band_gap_with_spin_orbit_eV": 0.0, "states_at_fermi_level_with_spin_orbit_per_eV_per_atom": 0.44, "dimensions_of_bonding": 3, "is_polar": false, "nearest_neighbours_Å": {"Pt–Cu": 2.61, "Pt–Ga": 2.62, "Mg–Pt": 2.67}, "neighbours": {"Mg": "8 Pt (6 at 2.67 and 2 at 2.68 Å) and 6 Ga at 3.07 Å", "Pt1": "4 Ga (1 at 2.62 and 3 at 2.66 Å), 3 Cu at 2.65 Å, 1 Mg at 2.68 Å and 6 Pt (3 at 3.04 and 3 at 3.06 Å)", "Pt2": "1 Cu at 2.61 Å, 4 Ga (3 at 2.65 and 1 at 2.71 Å), 3 Mg at 2.67 Å and 6 Pt (3 at 3.06 and 3 at 3.12 Å)", "Cu": "8 Pt (2 at 2.61 and 6 at 2.65 Å) and 6 Ga at 3.06 Å", "Ga": "8 Pt at 2.62 to 2.71 Å, 3 Cu at 3.06 Å and 3 Mg at 3.07 Å"}, "lowest_mixture_of_other_formulas": [{"formula": "Pt2CuGa", "space_group": "I4/mmm", "share_of_atoms": 0.5, "formation_energy_eV_per_atom": -0.521, "structure_is_from": "OQMD"}, {"formula": "Mg3Pt4Ga", "space_group": "I4/mmm", "share_of_atoms": 0.333, "formation_energy_eV_per_atom": -0.876, "structure_is_from": "Alexandria"}, {"formula": "PtGa", "space_group": "P6_3/mmc", "share_of_atoms": 0.167, "formation_energy_eV_per_atom": -0.708, "structure_is_from": "Alexandria"}], "energy_above_that_mixture_meV_per_atom": 70}, "notes_on_the_results": {"notes": ["No lower state came from starting with parallel spins."]}, "run_times": {"relaxation_and_ground_state": ["The learned potential PET-MAD, first guess at the structure, which DFT may not use (8 atoms): 12 s on 4 vCPUs (AMD EPYC).", "Our DFT code, r²SCAN single point, 5 runs (8 atoms): from 5 s (256 k-points, light settings) to 13 s (864 k-points) on 4 vCPUs (AMD EPYC), summing to 42 s.", "Our DFT code, r²SCAN relaxation (8 atoms, 392 k-points, 5 steps): 8 s on 16 vCPUs (AMD EPYC).", "Our DFT code, r²SCAN single point with band energies (8 atoms, 500 k-points, bands at 213 k-points): 9 s on 16 vCPUs (AMD EPYC).", "Our DFT code, r²SCAN single point with density of states (8 atoms, 196 k-points, 1,568-point k-mesh for the density of states): 25 s on 4 vCPUs (AMD EPYC).", "Our DFT code, r²SCAN+SOC single point with density of states (8 atoms, 196 k-points, 1,568-point k-mesh for the density of states): 22 s on 16 vCPUs (AMD EPYC).", "Together these used 16 vCPU-minutes."]}}